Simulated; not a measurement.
{"formula": "Li3MnPu2Se6", "space_group": "C2/m", "property": "magnetic ground state among collinear orders", "method": {"name": "r²SCAN", "program": "dft", "known_error": "On compounds of Ce, Yb and the actinides in our tests, it told rightly whether a magnet has a net moment or is an antiferromagnet in 29 of 41, and gave moments to 30 of 43 that have no magnetic order."}, "notes": ["The moments are spins alone, and a site's is that within a sphere whose radius is about 0.4 of its atom's shortest bond.", "A label such as Se1 counts that element's sites, in the structure's order.", "The values with spin–orbit coupling rest on a further run, with no atom moved and the spins started along c. All the others leave it out. A small change in an actinide's spin doesn't show that the coupling matters little.", "The polarisation is averaged over about 0.1 eV.", "A partly filled 5f shell has several states in r²SCAN, and a calculation can end in one that is up to 0.1 eV per atom above the lowest, with another gap and another ranking of the magnetic orders.", "The moments on plutonium are the spins alone, without the orbital moment, which opposes the spin and is usually as large or larger. The real moments on plutonium, and their order, may be quite different, or they may vanish. With five 5f electrons plutonium's real moment is about 1 μB at most, and with six it is zero, so a larger spin here doesn't mean a larger real moment.", "Without a U, r²SCAN can turn an insulating sulfide or selenide with moments into a metal, as r²SCAN did GaV₄S₈ in our tests, though most such metals had no gap in HSE06 either.", "r²SCAN can give a metal moments that are too large, or that the real one lacks, and can choose the wrong order."], "caution": "Some of these results are doubtful; see the notes after them.", "structure": {"cell": {"a": 7.025, "b": 12.023, "c": 6.834, "beta": 109.44}, "sites": [["Li", "2a", 0, 0, 0], ["Li", "4g", 0, 0.3354, 0], ["Mn", "2d", 0, 0.5, 0.5], ["Pu", "4h", 0, 0.1665, 0.5], ["Se", "4i", 0.264, 0, 0.7482], ["Se", "8j", 0.2451, 0.3384, 0.7499]], "relaxed_in": "r²SCAN", "starting_structure": "a calculated one from the Alexandria database"}, "values": {"magnetic_order": "ferromagnetic", "kind_of_order_is_decided_in_this_method": false, "net_moment_μB_per_formula_unit": 14.0, "magnetisation_T": 0.6, "site_moments_μB": {"Mn": 4.41, "Pu": 4.57, "Se1": -0.06, "Se2": -0.06}, "spin_polarisation_at_fermi_level_percent": 100, "whole_band_gap_of_the_insulating_spin_eV": 2.63, "with_spin_orbit": {"sizes_of_spin_moments_μB": {"Mn": 4.42, "Pu": 4.36}, "net_spin_moment_μB_per_formula_unit": 13.71}, "without_it_on_the_same_k_points": {"sizes_of_spin_moments_μB": {"Mn": 4.41, "Pu": 4.57}, "net_spin_moment_μB_per_formula_unit": 14.0}, "list_of_orders": [{"order": "parallel spins", "energy_meV_per_magnetic_atom": 0}, {"order": "spins opposed in none of the Pu–Pu pairs at 4.00 Å, none of the Mn–Pu pairs at 4.01 Å, none at 4.04 Å and all of the Mn–Mn pairs at 6.83 Å", "energy_meV_per_magnetic_atom": 3.3}, {"order": "spins opposed in none of the Pu–Pu pairs at 4.00 Å, none of the Mn–Pu pairs at 4.01 Å, half at 4.04 Å and all of the Mn–Mn pairs at 6.83 Å", "energy_meV_per_magnetic_atom": 11.2}, {"order": "Mn opposed to Pu (spins opposed in none of the Pu–Pu pairs at 4.00 Å, all of the Mn–Pu pairs at 4.01 Å, all at 4.04 Å and none of the Mn–Mn pairs at 6.83 Å)", "energy_meV_per_magnetic_atom": 20}, {"order": "spins opposed in all of the Pu–Pu pairs at 4.00 Å, none of the Mn–Pu pairs at 4.01 Å, half at 4.04 Å and none of the Mn–Mn pairs at 6.83 Å", "energy_meV_per_magnetic_atom": 23}]}, "ground_state": {"method": "r²SCAN", "program": "dft", "energy_above_hull_meV_per_atom": 8}, "notes_on_the_results": {"notes": ["By their coarse meshes of k-points, the list's energies can be several meV off.", "The magnetic order is undecided, since the lowest states are too close to rank with confidence. One of them has opposed spins and no net moment, and the values are for another.", "This is the lowest state found from 14 collinear starts. The list's distances and energies, per Mn or Pu atom, are from rougher runs with fewer k-points, on the structure relaxed from parallel spins. With the full k-points, and relaxed only where that promised a gain, the best other state lies 3.4 meV per Mn or Pu atom higher. The list leaves out further states, from +17.6 up.", "It is a half-metal, with its gap in the minority spin. r²SCAN puts the filled 5f levels of plutonium too high and the empty ones too low, which can close a gap, and then makes its magnetic order and spin polarisation unreliable."]}}